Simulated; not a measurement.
{"step": "CH3O* → HCHO* + H*", "face": "Mo(321)", "about": "Part of a network of reactions for the thermal atomic layer deposition of Mo on itself. The slab was cut from the crystal at rev-vdW-DF2's lattice (a = 3.149 Å), and is 8.2 Å thick, with its lowest 45% of atoms held. It has narrow (110) terraces, between close-packed steps. In rev-vdW-DF2's tests of this slab with Cl, CO and an adatom, a finer k-mesh than the energies' moved an energy of adsorption by up to 0.02 eV (0.9%), a wider cell (where the site was the same) by 0.010 eV (0.5%), and more held layers by 0.007 eV (0.4%), where the percentages are of those energies' mean size.", "method": "Plane-wave PAW DFT in our DFT code. rev-vdW-DF2 made the structures and vibrations, from starts that learned potentials proposed, and r²SCAN+rVV10, optB88-vdW and RPBE are single points on those structures. optB88-vdW is close kin to rev-vdW-DF2, so their agreement shows little, and RPBE has no dispersion, so it binds large fragments too weakly. A star marks what is adsorbed. Each fragment is alone in its cell on a clean face, where a film that grows is crowded and rough. Energies are electronic, with no zero-point energy unless they say so. The slab is Mo66, with its lowest 30 atoms held, in a cell of 1.11 nm² by 25 Å, with a dipole correction. Its k-mesh is 2×2 shifted for structures and 3×3 for energies, which are extrapolated from a Gaussian smearing of 0.2 eV. Each energy had a search for lower electronic states. rev-vdW-DF2's also tested for a magnet, and the other methods have spin only where it found one. Wavenumbers are with the slab held still, so by the reduced mass the stretch of a bond to one of its atoms is too low, by up to about half where that atom is much the lighter. Reactants and products are each at their lowest found, and apart, from runs that aren't among those timed here. Atoms count as bonded within 1.22 times the sum of their covalent radii plus 0.1 Å, and hollows of different stacking aren't told apart.", "search": "The learned potential PET-MAD began 18 scans and 40 guesses with the bonds half made, and refined the lowest, which it also tried at 24 other places. Another learned potential climbed from 32 copies of the lowest tops. DFT tried 3 of the lowest paths, and a lower one may exist. Moves between sites and conformers are taken to be faster than the step. One calculator jumped between all these structures, which is the likely cause of any warning on its trajectory's energy.", "known_errors": ["Against 15 barriers of small molecules on Ru, Rh, Ir and NiAl, derived from measurements (three are those of functionals that match molecular beams, one of them RPBE), the mean absolute error was 0.41 eV (46% of the mean size) in rev-vdW-DF2, 0.50 (55%) in r²SCAN+rVV10, 0.35 (39%) in optB88-vdW and 0.16 (18%) in RPBE. On average rev-vdW-DF2 put the 7 from the gas 0.56 eV (77%) too low, the 5 splittings on the surface 0.29 eV (31%) too low and the 3 recombinations 0.28 eV (22%) too high. In rev-vdW-DF2, 29 differences between them of over 0.2 eV (0.87 on average) were 58% off, and 86% had the right sign. So rev-vdW-DF2 missed our pass mark (0.2 eV and 25%, with differences under 50% off and 85% right in sign). RPBE met it. Trends between faces are barely tested. No measured case had a halogen, a precursor or a large ligand, or was on Mo or a silicide.", "A random 162 steps were searched again on PET-MAD alone, about three times as hard and from another seed. In rev-vdW-DF2 its top was over 0.1 eV lower (about 14% of a typical barrier) in 24, and that much higher in 11. Only 10 of the lower ones were converged saddles that lead to the products, and those were at most 0.5 eV lower.", "As a test of the program alone, VASP made r²SCAN+rVV10 single points on the same structures for 1099 steps of smaller fragments without spin. Its barriers differed from our DFT code's by a mean 0.004 eV (0.6% of their mean size), and by at most 0.03."], "outcome": "The top is a saddle that was converged on DFT's forces, with a negative curvature along its mode. DFT relaxations from its two sides gave the structures before and after it. Those could stop at 0.05 eV/Å, so either may be a shelf and no true minimum.", "top_above_the_reactants_eV": {"rev-vdW-DF2": 0.72, "r²SCAN+rVV10": 0.7, "optB88-vdW": 0.8, "RPBE": 0.79, "range": "0.10 eV, 13% of their mean size (0.10 eV without RPBE)"}, "reaction_energy_eV": {"rev-vdW-DF2": -0.13, "r²SCAN+rVV10": -0.24, "optB88-vdW": -0.03, "RPBE": 0.1, "range": "0.34 eV, 272% of their mean size (0.21 eV without RPBE)", "signs": "differ, but only by RPBE's"}, "rates": {"about": "By transition-state theory, at kT/h over the highest in free energy of the top and the two sides, with no tunnelling, diffusion or count of equivalent paths. Where two fragments meet, a constant is per site, and is to be multiplied by both coverages. The adsorbate's atoms vibrate harmonically on a rigid slab, with imaginary modes and those under 50 cm⁻¹ raised to that, which understates the entropy of what is loosely bound.", "°C": [200, 300, 400], "forward": {"rev-vdW-DF2_zero_point_change_to_the_top_eV": -0.16, "rev-vdW-DF2_prefactor_over_the_top_at_300_°C_per_s": "1.6e+12", "log10_rate_constant_per_s": {"rev-vdW-DF2": [6.2, 7.3, 8.1], "r²SCAN+rVV10": [6.4, 7.4, 8.2], "optB88-vdW": [5.4, 6.6, 7.5], "RPBE": [5.4, 6.6, 7.5], "range": [1.0, 0.8, 0.7], "range_without_RPBE": [1.0, 0.8, 0.7]}}, "backward": {"rev-vdW-DF2_zero_point_change_to_the_top_eV": 0.03, "rev-vdW-DF2_prefactor_over_the_top_at_300_°C_per_s": "1.8e+13", "log10_rate_constant_per_s": {"rev-vdW-DF2": [4.0, 5.6, 6.8], "r²SCAN+rVV10": [2.9, 4.8, 6.1], "optB88-vdW": [4.1, 5.8, 6.9], "RPBE": [5.6, 7.0, 7.9], "range": [2.7, 2.2, 1.8], "range_without_RPBE": [1.2, 1.0, 0.8]}}}, "in_rev-vdW-DF2": {"apart": {"CH3O*": "O to 2 Mo", "HCHO*": "C to 3 Mo; H to 1 Mo; O to 2 Mo", "H*": "H to 2 Mo"}, "along_the_path": {"before": {"eV_against_the_top_on_the_structures_mesh": -0.72, "parting_C1–H3_Å": 1.1, "bonded": "O to 2 Mo"}, "top": {"eV_against_the_top_on_the_structures_mesh": 0.0, "parting_C1–H3_Å": 1.57, "bonded": "C to 1 Mo; H to 1 Mo; O to 2 Mo"}, "after": {"eV_against_the_top_on_the_structures_mesh": -0.49, "parting_C1–H3_Å": 2.84, "bonded": "C to 2 Mo; H to 2 Mo; O to 2 Mo"}}, "at_the_top": {"bonds_to_the_slab_Å": {"C1–Mo(s)": [2.27], "H3–Mo(s)": [1.81], "O5–Mo(s)": [2.12, 2.14]}, "own_bonds_Å": {"C1–H2": 1.1, "C1–H4": 1.1, "C1–O5": 1.38}, "bader_charge_e": -0.76, "bader_charges_e": {"C1": 0.42, "H2": 0.06, "H3": -0.18, "H4": 0.06, "O5": -1.11}, "work_function_eV": {"clean": 4.45, "with_it": 4.18}, "d_band_centre_of_the_bonded_atoms_when_clean_eV": -0.15, "largest_move_of_a_slab_atom_Å": 0.14, "wavenumbers_cm-1": "940i 93 165 225 383 415 478 883 1012 1141 1179 1425 1687 2947 3037", "structure_Å": "C1 0.00 0.00 2.21; H2 -0.57 -0.04 3.15; H3 -1.14 0.80 1.49; H4 0.83 0.72 2.20; O5 0.29 -1.25 1.72; Mo(s) -0.80 -0.35 0.12; Mo(s) 1.19 -2.25 0.08"}}, "run_times": ["a search for a fragment's poses with the learned potential PET-MAD (71 atoms): 129 s on 16 vCPUs (Intel Xeon).", "a search for a step's saddles with the learned potential PET-MAD (71 atoms): 685 s on 16 vCPUs (AMD EPYC).", "rev-vdW-DF2 search for a saddle and its ends in our DFT code, with the learned potential PET-MAD choosing the steps (71 atoms): 867 s on 16 vCPUs (AMD EPYC).", "rev-vdW-DF2 relaxation of a slab in our DFT code (66 atoms): 29 s on 16 vCPUs (AMD EPYC).", "rev-vdW-DF2 single point on a slab in our DFT code, with a search for lower electronic states, 3 runs (66 to 71 atoms): 16 to 1,202 s each on 16 vCPUs (AMD EPYC, Intel Xeon).", "r²SCAN+rVV10 single point on a slab in our DFT code, with a search for lower electronic states, 2 runs (66 to 71 atoms): 117 to 421 s each on 16 vCPUs (AMD EPYC, Intel Xeon).", "optB88-vdW single point on a slab in our DFT code, with a search for lower electronic states, 2 runs (66 to 71 atoms): 36 to 179 s each on 16 vCPUs (AMD EPYC, Intel Xeon).", "RPBE single point on a slab in our DFT code, with a search for lower electronic states, 2 runs (66 to 71 atoms): 34 to 43 s each on 16 vCPUs (AMD EPYC).", "searches for saddles and their ends with a learned potential, and not DFT (71 atoms): 35 s on one shared H100.", "rev-vdW-DF2 force constants of an adsorbate by finite differences in our DFT code (71 atoms): 1,602 s on 16 vCPUs (Intel Xeon)."]}